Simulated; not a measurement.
{"formula": "Ba2DySbO6", "space_group": "Fm-3m", "property": "point defect", "of": {"defect": "La on Ba's site"}, "method": {"name": "HSE06 supercell at one k-point, with the atoms held where r²SCAN left them after a search in PBEsol, and corrected for its size", "program": "VASP 6.6.1, with our DFT code for the band gap and the permittivities, and pydefect 0.10.1 for the correction"}, "notes": ["This La has its usual valence at a charge of +1, so at −1 and −3 the last electrons may be trapped on the host's atoms beside it. Only the nearest neighbours are listed, so longer bonds may be left out.", "The remaining notes are on the crystal's structure and ground state.", "Dy is calculated as trivalent, with its 4f electrons held in the core, so their moment and levels are left out. Its PAW file is pslibrary's, regenerated with an added f projector that was set by agreement with VASP.", "The gap in r²SCAN is usually too narrow, but the 4f levels that are left out, above all Pr's and Tb's, can really lie inside a wide gap, and make the real one narrower still.", "The ground state's values with spin–orbit coupling are our DFT code's without it, plus the changes that VASP finds in r²SCAN, since our DFT code can't add it with our PAW files that hold 4f electrons in the core."], "caution": "Some of these results are doubtful; see the notes after them.", "structure": {"cell": {"a": 8.434}, "sites": [["Ba", "8c", 0.25, 0.25, 0.25], ["Dy", "4a", 0, 0, 0], ["Sb", "4b", 0.5, 0.5, 0.5], ["O", "24e", 0.2639, 0, 0]], "relaxed_in": "r²SCAN", "starting_structure": "a measured one from the Crystallography Open Database"}, "values": {"host_band_gap_eV": 5.64, "stable_charges": null, "transition_levels": [{"charges": "+1/-1", "above_valence_band_eV": null, "below_conduction_band_eV": null}, {"charges": "-1/-3", "above_valence_band_eV": null, "below_conduction_band_eV": null}]}, "ground_state": {"method": "r²SCAN", "program": "our DFT code", "energy_above_hull_meV_per_atom": 0, "magnetic_order_without_4f_moments": "none"}, "notes_on_the_results": {"notes": ["Charges from +1 to −3 were calculated, in a supercell of 60 atoms whose images lie 10.3 Å apart. There, at one mean-value k-point, away from Γ, VASP relaxed 19 defect structures with PBEsol, and then, with r²SCAN, the best at each charge that the defect held. A relaxation stops, often at its first step in the second functional, once it is predicted to gain under 4 meV more in the first or 8 meV in the second, and that gain is counted. One that runs out of steps may have up to 50 meV left. The size correction (after Kumagai and Oba) uses a static permittivity of 22.", "VASP then ran HSE06 on five of the defect's structures and on the perfect cell, with the atoms held. Those are the states that were stable in r²SCAN or might become so, with any other spin that lay lowest in PBEsol but that neither of the two could hold, and the hybrid hasn't tested any other charge. The valence-band top is the perfect cell's highest level, moved by r²SCAN's step from its k-point to the true top, and the gap of 5.6 eV is HSE06's by our DFT code. These values leave out spin–orbit coupling, which hardly changes the ground state's gap. The 4f electrons of Dy are held in the core, so any band edge, level or trapping that they would bring is left out.", "The study in r²SCAN has these doubts. At a charge of 0 the electron settles on La, whose empty 4f levels r²SCAN puts too low, so that charge's energy and levels aren't settled. Whether a charge more negative than 0 is stable isn't known, since that turns on an energy that this method can't give. The hybrid ran only on its structures, so a level beside a charge of 0 isn't settled here either.", "As the Fermi level rises through the gap, the defect's charge seems to go from +1 to −1, then −3. (+1/−1) isn't settled: at a charge of 0, the study in r²SCAN, with self-interaction taken out, traps its electron, and the hybrid binds it less than that study does, and by under 0.6 eV if at all, on a structure from that study. Whatever that state's energy, the charges +1 and −1 cross 4.46 eV above the valence-band top and 1.17 eV below the conduction-band bottom, so the donor level is at least that deep. The charge of −1 may not be stable at all, since the state at a charge of 0 may lie lower. (−1/−3) isn't settled, and came out 4.65 eV above the valence-band top and 0.99 eV below the conduction-band bottom. It takes more than one electron at once (negative U), and there the charge −2 lies 0.64 eV higher.", "Counting from the valence-band top, the study from r²SCAN's energies, in the same gap, has (+1/0) at 4.15 eV; (0/−3) unsettled at 4.79 eV. That study's energy at a charge of 0 isn't plain r²SCAN's, whose self-interaction tends to spread a carrier. The trapped electron's energy is taken from its orbital, as calculated in the same structure without that carrier. Not all of that study's levels are settled.", "At a charge of +1, it has 12 O at 2.61 to 3.14 Å, where Ba had 12 O at 2.98 Å. At a charge of −1, it has 8 O at 2.16 to 3.01 Å, where Ba had 12 O at 2.98 Å (of which 4 O are now 3.23 to 3.45 Å away), and one O atom has moved 1.1 Å towards the defect's site. At a charge of −3, it has 7 O at 2.14 to 2.78 Å, where Ba had 12 O at 2.98 Å (of which 5 O are now 3.19 to 3.66 Å away), and lies 0.3 Å off the site, and one O atom has moved 1.4 Å towards the defect's site.", "With self-interaction taken out, the study in r²SCAN traps an electron 1.49 eV from the conduction-band bottom, at a charge of 0. Methods can differ by half an eV or more on such a carrier, even on one structure.", "At a charge of −3 at least one starting structure didn't settle, or rearranged the whole cell, and is left out. Where La has a partly filled d or f shell, its levels are less sure, since its structures and spins come from semilocal functionals, and a hybrid too can misplace such a shell.", "These further numbers aren't settled. A state at a charge of 0 isn't counted, since a carrier is bound less than in r²SCAN with its self-interaction taken out. If it is counted, then by HSE06's own states, at +1, 0, −1, −2 and −3, (+1/0) lies 0.43 eV inside the conduction band.", "HSE06 often makes so wide a gap too narrow, by a few tenths of an eV or, in the widest, by over 2 eV, so levels may lie further from one edge or both than is given, and one just inside the true gap may be missed."], "on_the_method": {"known_error": "Twenty donors' levels were 0.13 eV from measured ones on average, but the eight deeper than 0.1 eV were 0.3 off and the worst 1.2."}}, "run_times": {"this_property": ["Our DFT code, r²SCAN single point (10 atoms, 4×4×4 k-mesh): 7 s on 4 vCPUs (Intel Xeon Platinum 8488C).", "Our DFT code, HSE06 single point with band energies (10 atoms, 4×4×4 k-mesh, bands at 1 k-point): 17 s on 16 vCPUs (Intel Xeon).", "Our DFT code, r²SCAN single point with band energies (10 atoms, 5×5×5 k-mesh, bands at 4 k-points): 6 s on 4 vCPUs (Intel Xeon).", "Our DFT code, r²SCAN DFPT Γ-point phonons, permittivity and Born charges with their ground state (10 atoms, 4×4×4 k-mesh, 4×4×4 k-mesh for the field's response in a reduced basis, 8×8×8 k-mesh for the sum of the electric susceptibility): 5.1 min on 4 vCPUs (Intel Xeon 6975P-C).", "pydefect, finite-size charge corrections, 36 runs: 1 to 3 s each on 4 vCPUs, summing to 81 s.", "Its runs, timed or not, include those on the perfect crystal, and the semilocal search for the defect's structures."]}}